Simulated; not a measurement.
{"formula": "K3MnH5", "space_group": "I4/mcm", "property": "magnetocrystalline anisotropy and orbital moments", "method": {"name": "r²SCAN with spin–orbit coupling, in the projected form, by second variation", "program": "dft", "known_error": "On insulators with first-row d³ or high-spin d⁵ ions in our tests, it missed the measured anisotropy by up to 0.35 meV per magnetic atom. On eight of those in the DFT code, second variation missed by up to 0.13 meV, which was half of that crystal's measured value, and gave the wrong sign for one with a tiny anisotropy. r²SCAN has no unique form for spins that can tilt. On 60 random magnets with small cells, in the DFT code but with older PAW data and coarser k-meshes, the spin–orbit part in its multicollinear form, which we trust less, differed from the projected form's by a median of 21%, and had the other sign for 6. In the projected form, second variation came within 10% of self-consistent runs for 56 of the 58 of those that had both."}, "notes": ["The anisotropy is for 0 K, and includes the dipolar energy. We haven't tested the orbital moments against measurements.", "The remaining notes are on the crystal's structure and ground state.", "r²SCAN can choose the wrong magnetic order, or give one to a crystal that really has none."], "caution": "Some of these results are doubtful; see the notes after them.", "structure": {"cell": {"a": 7.532, "c": 11.615}, "sites": [["K", "4a", 0, 0, 0.25], ["K", "8h", 0.182, 0.682, 0], ["Mn", "4b", 0, 0.5, 0.25], ["H", "4c", 0, 0, 0], ["H", "16l", 0.1297, 0.6297, 0.3434]], "relaxed_in": "r²SCAN", "starting_structure": "a calculated one from the Materials Project"}, "values": {"anisotropy_constant_MJ_per_m3": -0.0033, "anisotropy_energy_meV_per_magnetic_atom": -0.0033, "easy_plane_at_right_angles_to": "c", "direction_is_clear_of_the_known_error": false, "orbital_moments_μB": {"spins along c": {"Mn": 0.002}, "spins along a": {"Mn": 0.003}}}, "ground_state": {"method": "r²SCAN", "program": "dft", "energy_above_hull_meV_per_atom": 0, "magnetic_order": "antiferromagnetic"}, "notes_on_the_results": {"notes": ["In the calculated order, spins are opposed in all of the Mn–Mn pairs at 5.33 Å and in all at 5.81 Å. The real crystal's pattern can be another.", "Spin–orbit coupling is added to the collinear state by second variation. In r²SCAN the spin moments within atomic spheres are Mn ±3.40 μB. Without spin–orbit coupling, and on a rough k-mesh, the gap is about 3.0 eV.", "The spins come out lying in the plane at right angles to c. Along c they cost 0.0033 meV per magnetic atom more, so K = −0.0033 MJ/m³, to within about 0.0010 from the k-points and their smearing. K is less than semilocal functionals usually miss by in an insulator, so which direction is easier isn't settled.", "In meV per magnetic atom, the energy along a less that along c is made of −0.0126 from spin–orbit coupling in second variation and +0.0092 from the dipolar fields between the atoms (without a sample's shape). Half the change in each element's spin–orbit energy is K +0.0006, Mn −0.0130, H +0.0000. That splits what two elements cause together equally between them, and would add up to the first part if second order were exact.", "Orbital moments are means over a site's atoms, projected on orthogonalised (Löwdin) atomic orbitals, in second variation, and positive where parallel to the atom's spin.", "The dipolar part is summed over the spin density of the run without spin–orbit coupling. It leaves out each atom's field on itself, taking an atom to be all the points that lie nearest to it. With touching spheres as the atoms, it would be −0.0044 meV per magnetic atom, in place of +0.0092.", "In its projected form, r²SCAN sees the spin density only along the direction that is being tested, so a tilt of the spins away from that direction has no exchange field.", "The finest k-mesh has 216 points, with a smearing of 0.05 eV. The directions are compared by their free energies at that smearing. The PAW data and the cutoff, of 561 eV, are the defaults of the DFT code.", "The remaining notes are on the crystal's structure and ground state.", "Without a U, the gap in r²SCAN of a compound with moments on an open d shell can be several times too narrow."]}, "run_times": {"this_property": ["r²SCAN single point (18 atoms, 3×3×3 k-mesh, spin-polarised): 17 s on 4 vCPUs (Intel Xeon).", "NumPy and SciPy, dipolar sum over the spin density: 23 s on 4 vCPUs (Intel Xeon).", "r²SCAN single point with force-theorem magnetic anisotropy, continued from the converged state (18 atoms, 3×3×3 k-mesh, 6×6×6 k-mesh for the non-self-consistent bands, spin-polarised): 1.9 min on 4 vCPUs (Intel Xeon).", "Together these used 10 vCPU-minutes."]}}